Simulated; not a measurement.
{"formula": "K3SbSeS3", "space_group": "R3c", "property": "spin–orbit splittings at the band edges", "method": {"name": "r²SCAN with spin–orbit coupling", "program": "dft", "known_error": "In our tests on 11 semiconductors with no atom heavier than tellurium, r²SCAN's split-off energies were typically 5% under the measured ones (in Carrier and Wei, arXiv:cond-mat/0403409), while its gaps are usually too narrow, and its spin splittings have had only one test against measurement (Sakano et al., arXiv:1205.3005)."}, "notes": ["The bands, and so the gap, were made self-consistent with spin–orbit coupling, with no atom moved.", "The remaining notes are on the crystal's structure and ground state.", "The gap in r²SCAN+rVV10 is typically 20 to 30% too narrow, by our tests."], "values": {"r²SCAN_gap_without_the_coupling_eV": 2.42, "r²SCAN_gap_with_the_coupling_eV": 2.37, "valence_top_at": "Γ", "conduction_bottom_at": "Γ", "valence_spin_splitting_meV": 0, "valence_spin_splitting_coefficient_α_eV_Å": "under 0.05", "conduction_spin_splitting_meV": 0, "conduction_spin_splitting_coefficient_α_eV_Å": "under 0.05"}, "structure": {"cell": {"a": 11.052, "c": 13.24}, "sites": [["K", "18b", 0.0091, 0.4648, 0], ["Sb", "6a", 0, 0, 0.0052], ["Se", "6a", 0, 0, 0.1933], ["S", "18b", 0.1944, 0.4366, 0.6122]], "relaxed_in": "r²SCAN+rVV10", "starting_structure": "a calculated one, made by putting other elements into a structure from the Materials Project or the Crystallography Open Database and relaxing it with the learned potential PET-OMat"}, "ground_state": {"method": "r²SCAN+rVV10", "program": "dft", "energy_above_hull_meV_per_atom": 0, "magnetic_order": "none"}, "notes_on_the_results": {"notes": ["Without the coupling, neither edge is a threefold level that lies clear of the other bands, so no split-off energy is given.", "Spins at the valence edge: the band's two branches lie within 1 meV of each other. Near Γ they have no splitting that is linear in k, or one with a coefficient under 0.05 eV Å. The fit gives about 0.025, which is too small to be resolved here.", "Spins at the conduction edge: the band's two branches lie within 1 meV of each other. Near Γ they have no splitting that is linear in k, or one with a coefficient under 0.05 eV Å. The fit gives about 0.035, which is too small to be resolved here."]}, "run_times": {"this_property": ["r²SCAN single point, 2 runs (16 atoms): 17 s (3×3×3 k-mesh) and 27 s (108 k-points) on 4 vCPUs (Intel Xeon).", "r²SCAN single point with band energies (16 atoms, 3×3×3 k-mesh, bands at 29 k-points): 10 s on 16 vCPUs (Intel Xeon).", "r²SCAN single point with band energies (16 atoms, 3×3×3 k-mesh, bands at 3 k-points): 27 s on 4 vCPUs (Intel Xeon).", "r²SCAN+SOC single point with band energies (16 atoms, 3×3×3 k-mesh, with a search for the band edges over many further k-points): 68 s on 16 vCPUs (Intel Xeon).", "Together these used 26 vCPU-minutes."]}}